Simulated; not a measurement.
{"formula": "SrCaAg2As2", "space_group": "P-3m1", "property": "phonon spectrum", "method": {"name": "harmonic phonons by finite displacements in r²SCAN", "program": "The DFT code for the forces and phonopy 4.13 for the interpolation, with our own scripts for the force constants and sums", "known_error": "In our tests on crystals that r²SCAN makes metals without moments, the entropy at 298 K was typically 2% from the measured one and at worst 13% too low (13 crystals), the highest optical frequency at Γ, without any longitudinal shift, typically 4% and at worst 14% (14), and the zone's boundary wasn't tested."}, "notes": ["The force constants are from frozen waves at 4 distinct wavevectors, on a superlattice that is at least 8 Å across.", "The electrons are smeared by 0.15 eV, which weakens any anomaly that comes from the Fermi surface.", "On a superlattice under 10 Å across the displacements may be off by 5% or more, since it has few of the long waves on which they rest.", "The sums over the modes are given whether or not the crystal survives to each temperature, and leave out anharmonicity, thermal expansion and the electrons' part.", "The k-points can move a metal's low modes far: in our tests a denser mesh raised one by half in one metal, and made a large imaginary one real in another.", "An instability that the Fermi surface causes between the calculated wavevectors could be missed, as could a weak one to a uniform strain.", "The Debye temperature is that of a Debye spectrum with the same mean frequency, and can lie far from the usual one, which rests on the sound waves.", "The dispersion's lines are in the reciprocal axes of the conventional cell, and run from Γ up to the wave that doubles the primitive cell. A point with * is interpolated, which is least sure for the lowest branches, and can make a real mode imaginary. On a superlattice under 10 Å across, a low mode with * can be off by half or more, as one was in our test of HfVGe."], "caution": "Some of these results are doubtful; see the notes after them.", "values": {"has_imaginary_modes": false, "highest_frequency_cm-1": 215, "optical_frequencies_at_gamma_cm-1": [37, 66, 66, 69, 94, 94, 106, 124, 140, 140, 178, 178, 184, 184, 207], "frequencies_at_zone_boundary_cm-1": {"M": [38, 57, 65, 65, 78, 80, 92, 103, 108, 119, 123, 135, 158, 173, 195, 197, 198, 202], "A": [42, 42, 44, 44, 55, 58, 85, 87, 99, 99, 139, 139, 161, 181, 181, 182, 182, 215], "L": [53, 57, 58, 64, 72, 78, 92, 102, 107, 115, 131, 135, 156, 171, 195, 195, 199, 202]}, "dispersion_cm-1": {"(ζ, 0, 0)": {"ζ = 0": [0, 0, 0, 37, 66, 66, 69, 94, 94, 106, 124, 140, 140, 178, 178, 184, 184, 207], "ζ = 1/8*": [24, 25, 41, 50, 64, 66, 75, 94, 97, 105, 122, 138, 142, 180, 181, 186, 187, 202], "ζ = 1/4*": [43, 43, 50, 57, 64, 88, 91, 93, 97, 110, 118, 136, 151, 180, 188, 191, 194, 194], "ζ = 3/8*": [41, 54, 61, 64, 67, 87, 92, 101, 110, 114, 119, 135, 162, 168, 194, 194, 197, 200], "ζ = 1/2": [38, 57, 65, 65, 78, 80, 92, 103, 108, 119, 123, 135, 158, 173, 195, 197, 198, 202]}, "(ζ, ζ, 0)": {"ζ = 0": [0, 0, 0, 37, 66, 66, 69, 94, 94, 106, 124, 140, 140, 178, 178, 184, 184, 207], "ζ = 1/6*": [49, 50, 51, 57, 66, 89, 92, 98, 102, 111, 115, 140, 152, 177, 185, 190, 197, 199], "ζ = 1/4*": [47, 54, 65, 71, 72, 84, 95, 106, 110, 110, 121, 150, 160, 164, 185, 188, 207, 207], "ζ = 1/3*": [51, 51, 67, 76, 78, 78, 102, 105, 105, 120, 120, 150, 164, 164, 184, 184, 209, 211], "ζ = 1/2": [38, 57, 65, 65, 78, 80, 92, 103, 108, 119, 123, 135, 158, 173, 195, 197, 198, 202]}, "(0, 0, ζ)": {"ζ = 0": [0, 0, 0, 37, 66, 66, 69, 94, 94, 106, 124, 140, 140, 178, 178, 184, 184, 207], "ζ = 1/8*": [11, 11, 20, 45, 64, 64, 68, 95, 95, 103, 129, 140, 140, 179, 179, 184, 184, 209], "ζ = 1/4*": [23, 23, 36, 59, 59, 61, 67, 96, 96, 99, 140, 140, 142, 179, 179, 183, 183, 212], "ζ = 3/8*": [33, 33, 48, 52, 52, 62, 76, 93, 98, 98, 139, 139, 156, 180, 180, 183, 183, 214], "ζ = 1/2": [42, 42, 44, 44, 55, 58, 85, 87, 99, 99, 139, 139, 161, 181, 181, 182, 182, 215]}}, "density_of_states": {"bin_width_cm-1": 20, "percent_of_modes": [0, 1, 14, 16, 11, 14, 7, 8, 5, 17, 6]}, "mean_frequency_cm-1": 119, "mean_frequency_by_element_cm-1": {"Sr": 104, "Ca": 149, "Ag": 95, "As": 136}, "debye_temperature_of_the_mean_frequency_K": 229, "widest_gap_cm-1": 0, "zero_point_energy_meV_per_atom": 22.2, "vibrational_free_energy_meV_per_atom": {"50 K": 21, "100 K": 15, "200 K": -12, "298 K": -50, "600 K": -211, "1000 K": -484}, "vibrational_entropy_J_per_K_mol_atoms": {"50 K": 6.7, "100 K": 17.5, "200 K": 32.4, "298 K": 41.9, "600 K": 59.1, "1000 K": 71.7}, "isochoric_heat_capacity_J_per_K_mol_atoms": {"50 K": 11.4, "100 K": 19.3, "200 K": 23.2, "298 K": 24.1, "600 K": 24.7, "1000 K": 24.9}, "isochoric_specific_heat_at_298_K_J_per_g_K": 0.294, "mean_on_site_force_constant_N_per_m": {"Sr": 60, "Ca": 55, "Ag": 74, "As": 98}, "rms_displacement_along_one_axis_at_298_K_Å": {"Sr": 0.104, "Ca": 0.113, "Ag": 0.121, "As": 0.107}, "rms_displacement_along_one_axis_at_0_K_Å": {"Sr": 0.045, "Ca": 0.056, "Ag": 0.046, "As": 0.046}, "rms_displacement_by_axis_at_298_K_Å": {"Sr": {"c": 0.097, "perpendicular to c": 0.108}, "Ca": {"c": 0.101, "perpendicular to c": 0.119}, "Ag": {"c": 0.151, "perpendicular to c": 0.103}, "As": {"c": 0.136, "perpendicular to c": 0.09}}}, "structure": {"cell": {"a": 4.499, "c": 8.063}, "sites": [["Sr", "1a", 0, 0, 0], ["Ca", "1b", 0, 0, 0.5], ["Ag", "2d", "1/3", "2/3", 0.2707], ["As", "2d", "1/3", "2/3", 0.7408]], "relaxed_in": "r²SCAN", "starting_structure": "a calculated one from the Open Quantum Materials Database"}, "ground_state": {"method": "r²SCAN", "program": "dft", "energy_above_hull_meV_per_atom": 19, "magnetic_order": "none"}, "notes_on_the_results": {"notes": ["The zone's boundary is listed only where a wave doubles the cell. The softest mode there has 75% of its kinetic energy on Ag and 13% on Sr, and moves the atoms mostly along c. Ag moves furthest.", "The spectrum has no gap wider than 6 cm⁻¹.", "It's calculated as a metal, without LO–TO splitting, so if the real crystal has a gap, the top of each band of modes may be too low.", "The remaining notes are on the crystal's structure and ground state.", "In r²SCAN, a gap as narrow as this crystal's is often half the real one, or less."]}, "run_times": {"this_property": ["r²SCAN single point, 26 runs: from 23 s (6 atoms, 648 k-points) to 57 s (12 atoms, 324 k-points) on 16 vCPUs (AMD EPYC), summing to 16 min.", "phonopy, phonon spectrum and thermal properties from given force constants (6 atoms): 2 s on 4 vCPUs (AMD EPYC).", "phonopy, phonon density of states from given force constants (6 atoms): 2 s on 4 vCPUs (AMD EPYC).", "phonopy, phonon dispersion from given force constants (6 atoms): 2 s on 4 vCPUs (AMD EPYC).", "Together these used 4.2 vCPU-hours."]}}